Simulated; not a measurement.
{"formula": "CaTiO3", "space_group": "Pnma", "property": "thermal expansion", "method": {"name": "harmonic phonons by finite displacements in r²SCAN", "program": "Our DFT code for the forces and phonopy 4.13 for the interpolation, with our own scripts for the force constants and sums", "known_error": "In our tests of r²SCAN, 11 of 136 crystals with a measured structure had an imaginary mode, and in 7 crystals whose lowest mode was at 20i to 73i cm⁻¹, VASP's lay within 9 cm⁻¹ of it."}, "notes": ["The remaining notes are on the crystal's structure and ground state.", "The gap in r²SCAN is typically 20 to 30% too narrow, by our tests."], "caution": "Some of these results are doubtful; see the notes after them.", "values": {"mean_linear_expansion_at_300_K_1e-6_per_K": null}, "structure": {"cell": {"a": 5.451, "b": 7.624, "c": 5.362}, "sites": [["Ca", "4c", 0.042, 0.25, 0.4913], ["Ti", "4a", 0, 0, 0], ["O", "4c", 0.481, 0.25, 0.5768], ["O", "8d", 0.21, 0.5403, 0.7094]], "relaxed_in": "r²SCAN", "starting_structure": "a measured one from the Crystallography Open Database"}, "ground_state": {"method": "r²SCAN", "program": "our DFT code", "energy_above_hull_meV_per_atom": 0, "magnetic_order": "none"}, "notes_on_the_results": {"notes": ["No expansion was calculated, since the quasi-harmonic approximation needs every phonon to be real.", "There are imaginary modes at 1 of the 8 wavevectors that were calculated. The lowest calculated mode is 33i cm⁻¹ at Γ. It has 52% of its kinetic energy on Ti and 45% on O, and moves the atoms mostly along c. So the crystal would distort at 0 K, unless zero-point motion prevents it. Heat can make such a structure stable, which harmonic phonons can't show."]}, "run_times": {"this_property": ["Our DFT code, r²SCAN single point, 77 runs: from 15 s (20 atoms, 64 k-points) to 2.0 min (40 atoms, 32 k-points) on 4 vCPUs, summing to 70 min.", "Our DFT code, r²SCAN single point, 4 runs (40 atoms, 32 k-points): 11 to 23 s each on 16 vCPUs (AMD EPYC), summing to 69 s.", "Our DFT code, r²SCAN DFPT permittivity and Born charges with their ground state (20 atoms, 72 k-points, further k-points of its own for the field's response): 24 s on 16 vCPUs (AMD EPYC).", "phonopy, phonon spectrum and thermal properties from given force constants (20 atoms): 5 s on 4 vCPUs (AMD EPYC).", "phonopy, phonon density of states from given force constants (20 atoms): 1 s on 4 vCPUs (AMD EPYC).", "Together these used 5.1 vCPU-hours."]}}